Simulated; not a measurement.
{"formula": "Sr2Al6O11", "space_group": "Pnnm", "property": "point defect", "of": {"defect": "Si on Al's site", "site": ["Al", "8h", 0.1191, 0.286, 0.2054]}, "method": {"name": "r²SCAN supercell at one k-point, searched from several starting structures in PBEsol, relaxed in VASP, given its energies by single points in our DFT code, corrected for its size, and set against HSE06's band edges, with VASP's changes of energy in a larger supercell of 304 atoms", "program": "VASP 6.6.1 for the supercells' structures, with our DFT code for their energies, our DFT code for the band edges and the permittivity, and pydefect 0.10.1 for the correction", "known_error": "Twenty donors' levels were 0.15 eV from measured ones on average, but the seven deeper than 0.1 eV were 0.4 off and the worst 1.4; formation energies were 0.5 eV off for Schottky and Frenkel pairs, nearly all in halides, and a like calculation of neutral oxygen vacancies was 0.8 eV off; those tests had no larger supercell. All those tests but the oxygen vacancies' had VASP's energies for the supercells, and not our DFT code's. The cells weren't relaxed again in our DFT code, which would usually change the energies only slightly."}, "notes": ["Only the nearest neighbours are listed, so longer bonds may be left out. An element's sites are numbered in the order in which the structure lists them. HSE06 often makes so wide a gap too narrow, by a few tenths of an eV or, in the widest, by over 2 eV, so levels may lie further from one edge or both than is given, and one just inside the true gap may be missed. The edges' error also passes into the formation energies of charged states, and of those with a shallow or localised carrier.", "The remaining notes are on the crystal's structure and ground state.", "The gap in r²SCAN is typically 20 to 30% too narrow, by our tests."], "caution": "Some of these results are doubtful; see the notes after them.", "values": {"host_band_gap_eV": 5.93, "stable_charges": null, "transition_levels": [{"charges": "+1/0", "above_valence_band_eV": null, "below_conduction_band_eV": null}, {"charges": "0/-1", "above_valence_band_eV": null, "below_conduction_band_eV": null}], "formation_energy_with_fermi_level_at_valence_band_top_eV": {"+1": -3.63, "0": null, "-1": 7.21}, "formation_energy_with_fermi_level_in_mid_gap_eV": -0.66, "growth_for_these_energies": {"favours_the_defect": "most", "chemical_potentials_from_elements_at_0_K_eV": {"Si": 0.0, "Al": -0.87}, "in_equilibrium_with": ["elemental Si", "solid Sr₄Al₁₄O₂₅ from the Materials Project", "solid Sr₂Al₂SiO₇ from the Materials Project"]}, "unpaired_electrons": {"+1": 0, "0": 1, "-1": 0}}, "structure": {"cell": {"a": 4.883, "b": 21.936, "c": 8.404}, "sites": [["Sr", "4g", 0.0392, 0.1545, 0], ["Sr", "4g", 0.3818, 0.6386, 0], ["Al", "2a", 0, 0, 0], ["Al", "2c", 0, 0.5, 0], ["Al", "4e", 0, 0, 0.3331], ["Al", "8h", 0.0085, 0.4256, 0.321], ["Al", "8h", 0.1191, 0.286, 0.2054], ["O", "4g", 0.062, 0.2966, 0], ["O", "4g", 0.3294, 0.4551, 0], ["O", "4g", 0.3267, 0.0558, 0], ["O", "8h", 0.0033, 0.6537, 0.3187], ["O", "8h", 0.0246, 0.7843, 0.2629], ["O", "8h", 0.1504, 0.9513, 0.163], ["O", "8h", 0.1773, 0.5482, 0.1583]], "relaxed_in": "r²SCAN", "starting_structure": "a measured one from the Crystallography Open Database"}, "ground_state": {"method": "r²SCAN", "program": "our DFT code", "energy_above_hull_meV_per_atom": 0, "magnetic_order": "none"}, "notes_on_the_results": {"notes": ["Charges from +1 to −1 were calculated, in a supercell of 152 atoms whose images lie 9.7 Å apart. There, at one mean-value k-point, away from Γ, VASP relaxed 43 defect structures with PBEsol, and then, with r²SCAN, the best at each charge that the defect held. A relaxation stops, often at its first step in the second functional, once it is predicted to gain under 4 meV more in the first or 8 meV in the second, and that gain is counted. One that runs out of steps may have up to 50 meV left. The size correction (after Kumagai and Oba) uses a static permittivity of 9.9 to 11.2 by axis. Each of three sites of Al had its own search through the charges. The numbers here are for the site Al5, on which the defect costs least in r²SCAN, to within 0.05 eV, at a charge of 0. Of the five sites that Al has, only three were calculated.", "Aligned by the mean electrostatic potential, HSE06's valence-band top lies 0.83 eV below r²SCAN's, and its conduction-band bottom 0.16 eV above r²SCAN's, whose gap is 4.95 eV with the supercell's settings. Unless it is said below, a deep level stays put while those edges move, so its depth changes by that edge's shift.", "The formation energies and levels are from single points in our DFT code with r²SCAN, at the same k-point, on the structures that VASP relaxed: the perfect cell's and the defect's at charges of +1, 0 and −1, and also as the trapped electron distorts it. The elements' energies are our DFT code's too, as the chemical potentials are. The structures, the spins, the orbitals that decide which states count, the changes in the larger supercell and the relaxation that follows a capture are VASP's. So are r²SCAN's own gap and band edges above. Any other structure's energy is VASP's, plus the two codes' difference at the nearest of those charges.", "With r²SCAN, VASP also relaxed the states that are stable or nearly so in a larger supercell, of 304 atoms whose images lie 12.9 Å apart, and corrected them likewise. That changed their energies by −0.03 eV at +1, +0.02 eV at 0 with the electron trapped and −0.24 eV at −1. The results include those changes, while the structures, the relaxation that follows a capture and any other state's energy are the first cell's. Counting from the valence-band top, the first cell alone gave (+1/0) at 5.32 eV; (0/−1) unsettled at 5.73 eV. Not all of that is settled. A still larger cell might move (0/−1) by up to as much again, either way.", "At a charge of +1, it has 4 O at 1.63 Å, where Al had 4 O at 1.74 to 1.76 Å. At a charge of −1, it has 3 O at 1.70 to 1.73 Å, where Al had 4 O at 1.74 to 1.76 Å (of which 1 O is now 3.22 Å away), and lies 1.2 Å off the site. At a charge of 0 the defect has the localised electron. 26% of its orbital is on one Si, with 48% in all on two O and 7% on one Sr nearby. The Si's 4 bonds to O, of 1.63 Å, lengthen by between 0.06 and 0.14 Å. The Si moves 0.29 Å relative to those neighbours.", "The following capture's numbers are only for information, and aren't settled, since the energy of one of its two charges isn't. At a charge of 0 the defect can capture a hole from the valence-band top, which frees 5.37 eV. The atoms then move, by 4.1 amu^½ Å in mass-weighted distance, and give 2.91 eV to phonons, so the emission peaks at 2.45 eV. Of that relaxation, 0.25 eV is the correction for the cell's size, mostly for the ions' polarisation beyond it. The motion and its forces are only those within the cell. By the forces that set off that motion, the phonons' mean energy is 61 meV, and so the Huang–Rhys factor is 48. That makes the band 0.99 eV wide at half its height in the cold, and 1.09 eV at 300 K. The two states' parabolas cross 0.52 eV up, which is the classical barrier to capture without light. Any error in HSE06's gap passes into these energies.", "At a charge of −1 at least one starting structure didn't settle, or rearranged the whole cell, and is left out.", "The levels on the other sites are only for information, and are from r²SCAN's energies in the first supercell, counted from HSE06's valence-band top. On Al2 it costs 0.33 eV more in mid-gap, and has (+1/0) shallow, about 0.053 eV from the conduction-band bottom by a hydrogen-like model. On Al1 it costs 1.11 eV more in mid-gap, and has (+1/0) shallow, about 0.053 eV from the conduction-band bottom by a hydrogen-like model.", "At a charge of 0 the electron is loosely trapped. In our tests such ones came out up to 1.1 eV deeper than in HSE06, so that charge's energy and levels aren't settled.", "These numbers aren't settled, and are only for information. The charges that came out stable are +1, 0 and −1. With the Fermi level at the valence-band top, the formation energy came out at 1.74 eV at a charge of 0. A localised carrier's energy is from an orbital of the distorted cell without it, and moves with its band edge from r²SCAN to HSE06. Counted from the valence-band top, the runs put the level (+1/0) at 5.37 eV and the level (0/−1) at 5.47 eV.", "O₂ is taken as no richer than at 1000 K and 1 bar, and all else is at 0 K. With the Fermi level less than 3.63 eV above the valence-band top its energy is below zero, so it would form until it had pushed the Fermi level back."]}, "run_times": {"this_property": ["Our DFT code, r²SCAN single point, 6 runs: from 35 s (76 atoms, 12 k-points) to 4.6 min (152 atoms, 1 k-point, spin-polarised) on 4 vCPUs (Intel Xeon), summing to 16 min.", "Our DFT code, HSE06 single point with band energies (76 atoms, 8 k-points, bands at 4 k-points): 5.3 min on 32 vCPUs (AMD EPYC).", "Our DFT code, r²SCAN single point with band energies (76 atoms, 24 k-points, bands at 4 k-points): 20 s on 16 vCPUs (AMD EPYC).", "Our DFT code, r²SCAN DFPT Γ-point phonons, permittivity and Born charges with their ground state (76 atoms, 12 k-points, further k-points of its own for the field's response): 8.7 min on 16 vCPUs (AMD EPYC).", "pydefect, finite-size charge corrections, 50 runs: 2 to 11 s each on 4 vCPUs, summing to 2.4 min.", "Our DFT code, r²SCAN single point with band energies (76 atoms, 24 k-points, bands at 12 k-points): 3.6 min on 4 vCPUs (Intel Xeon).", "Its runs, timed or not, include those on the perfect crystal, and any on an element, but not those behind its hull of competing phases."]}}